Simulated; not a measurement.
{"formula": "Ti2VIr", "space_group": "Ama2", "property": "relaxed structure and formation energy", "method": {"name": "r²SCAN", "program": "dft", "known_error": "On magnetic metals in our tests, it missed measured formation enthalpies by 0.08 eV per atom and volumes by 2% on average. Its competing phases and elements may have used any of our builds. Put on one zero, their energies agreed within 0.13 meV per atom in nine of ten, but about one magnetic run in fifty ended in another state."}, "notes": ["A learned potential took the relaxation's first steps, and DFT finished it. No distortion of lower symmetry was looked for, except any that an order of spins or orbitals brings, so the crystal may be unstable against one.", "The values with spin–orbit coupling rest on a further run, with no atom moved and the spins started along c. All the others leave it out.", "The hull is built from a list of measured and predicted phases of these elements, in the same method. Most of those were relaxed by a learned potential and then loosely by DFT, which in a few left the potential's cell as it was.", "In our tests the cohesive energies of 22 transition metals missed by 0.4 eV per atom on average, and a compound carries its elements' errors in proportion.", "The states at the Fermi level are averaged over about 0.1 eV.", "A label such as Ti1 counts that element's sites, in the structure's order.", "The formation energy is relative to ω-Ti (lower in r²SCAN than its usual form), bcc V and fcc Ir.", "r²SCAN can give a metal moments that are too large, or that the real one lacks, and can choose the wrong order."], "values": {"formation_energy_eV_per_atom": -0.589, "energy_above_hull_meV_per_atom": 77, "cohesive_energy_eV_per_atom": 5.88, "band_gap_eV": 0.0, "states_at_fermi_level_per_eV_per_atom": 0.86, "unenhanced_sommerfeld_coefficient_mJ_per_K2_per_mol_of_atoms": 2.03, "density_g_per_cm3": 9.45, "volume_Å3_per_atom": 14.89, "magnetic_order": "antiferromagnetic", "kind_of_order_is_decided_in_this_method": true, "net_moment_μB_per_formula_unit": 0.0, "formation_energy_with_spin_orbit_eV_per_atom": -0.597, "band_gap_with_spin_orbit_eV": 0.0, "states_at_fermi_level_with_spin_orbit_per_eV_per_atom": 0.88, "dimensions_of_bonding": 3, "is_polar": true, "nearest_neighbours_Å": {"Ti–V": 2.44, "Ti–Ti": 2.49, "V–Ir": 2.72}, "neighbours": {"Ti1": "6 Ti (2 at 2.49, 2 at 3.00 and 2 at 3.01 Å), 4 Ir (2 at 2.73 and 2 at 2.76 Å) and 4 V (2 at 3.00 and 2 at 3.01 Å)", "Ti2": "4 V (1 at 2.44, 1 at 2.46 and 2 at 3.02 Å), 4 Ir (1 at 2.73, 1 at 2.75 and 2 at 2.78 Å) and 6 Ti (2 at 3.00, 2 at 3.01 and 2 at 3.02 Å)", "V": "8 Ti (2 at 2.44 to 2.46 and 6 at 3.00 to 3.02 Å), 4 Ir (1 at 2.72, 1 at 2.73 and 2 at 2.77 Å) and 2 V at 3.03 Å", "Ir": "4 V (1 at 2.72, 1 at 2.73 and 2 at 2.77 Å) and 8 Ti at 2.73 to 2.78 Å [icosahedron]"}, "lowest_mixture_of_other_formulas": [{"formula": "Ti3Ir", "space_group": "Pm-3n", "share_of_atoms": 0.444, "formation_energy_eV_per_atom": -0.614, "structure_is_from": "the Materials Project"}, {"formula": "Ti3VIr2", "space_group": "P-3m1", "share_of_atoms": 0.333, "formation_energy_eV_per_atom": -0.799, "structure_is_by_analogy": true}, {"formula": "V7Ir", "space_group": "I4/mmm", "share_of_atoms": 0.222, "formation_energy_eV_per_atom": -0.31, "structure_is_from": "Alexandria"}], "energy_above_that_mixture_meV_per_atom": 19}, "structure": {"cell": {"a": 4.972, "b": 6.928, "c": 6.914}, "sites": [["Ti", "4a", 0, 0, 0], ["Ti", "4b", 0.25, 0.1242, 0.3754], ["V", "4b", 0.25, 0.3746, 0.124], ["Ir", "4b", 0.25, 0.2473, 0.7499]], "relaxed_in": "r²SCAN", "before_relaxation": {"source": "a calculated one from the Open Quantum Materials Database", "space_group": "Ama2", "cell": {"a": 4.959, "b": 6.916, "c": 6.91}, "sites": [["Ti", "4a", 0, 0, 0], ["Ti", "4b", 0.25, 0.124, 0.3762], ["V", "4b", 0.25, 0.3759, 0.1239], ["Ir", "4b", 0.25, 0.2462, 0.7505]]}}, "notes_on_the_results": {"notes": ["The crystal lies 77 meV per atom above another structure of this formula, one from the Materials Project in space group Fm-3m. That structure has a formation energy of −0.667 eV per atom and 15.0 Å³ per atom, and is listed with 4 atoms in its primitive cell. On its own mesh of k-points, that structure's gap is zero in r²SCAN."]}, "run_times": {"relaxation_and_ground_state": ["The learned potential PET-OMat, first guess at the structure, which DFT may not use (8 atoms): 10 s on 4 vCPUs (AMD EPYC).", "r²SCAN single point, 5 runs (8 atoms): from 19 s (96 k-points, spin-polarised) to 43 s (400 k-points, spin-polarised, light settings) on 4 vCPUs (AMD EPYC), summing to 2.5 min.", "r²SCAN single point, 10 runs (spin-polarised): from 21 s (8 atoms, 360 k-points, light settings) to 67 s (16 atoms, 200 k-points, light settings) on 16 vCPUs (AMD EPYC), summing to 7.6 min.", "r²SCAN relaxation (8 atoms, 320 k-points, spin-polarised, 5 steps): 24 s on 16 vCPUs (AMD EPYC).", "r²SCAN single point, 5 runs (spin-polarised): from 18 s (8 atoms, 700 k-points) to 2.5 min (32 atoms, 96 k-points, light settings) on 16 vCPUs (AMD EPYC), summing to 4.9 min.", "r²SCAN single point (8 atoms, 96 k-points, spin-polarised): 16 s on 4 vCPUs (AMD EPYC).", "r²SCAN relaxation, 3 runs (spin-polarised, 5 steps): from 20 s (8 atoms, 320 k-points) to 86 s (16 atoms, 180 k-points) on 16 vCPUs (AMD EPYC), summing to 2.3 min.", "r²SCAN single point with band energies (16 atoms, 384 k-points, bands at 190 k-points, spin-polarised): 76 s on 16 vCPUs (AMD EPYC).", "r²SCAN single point with density of states (16 atoms, 108 k-points, 864-point k-mesh for the density of states, spin-polarised): 43 s on 16 vCPUs (AMD EPYC).", "r²SCAN+SOC single point with density of states (16 atoms, 108 k-points, 864-point k-mesh for the density of states): 1.8 min on 16 vCPUs (AMD EPYC).", "Together these used 5.3 vCPU-hours."]}}